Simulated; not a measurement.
{"formula": "Pd12InBi3", "space_group": "P4/mmm", "property": "electric field gradients and quadrupole couplings", "method": {"name": "r²SCAN", "program": "our DFT code", "known_error": "In our tests on 74 crystals, 83 quadrupole couplings of various elements lay typically 10% from the measured ones, and within 25% four times in five, though small ones can be far off."}, "notes": ["The gradients are for atoms at rest. Vzz is the tensor's principal value of largest size. A coupling is the size of eQVzz/h, for the isotope's tabulated quadrupole moment Q (Stone, IAEA, INDC(NDS)-0833, 2021, and for Bi arXiv:2503.19488). A site's number counts its element's sites in the structure's order. The gradients are calculated with harder PAW data than usual, which can change the gradients at elements other than Bi by about a tenth.", "Spin–orbit coupling is left out, which can move the gradients at and beside In and Bi. In our tests it moved some heavy elements' by next to nothing, and Bi's in Bi₂Se₃ by over half."], "caution": "Some of these results are doubtful; see the notes after them.", "structure": {"cell": {"a": 4.082, "c": 16.232}, "sites": [["Pd", "1a", 0, 0, 0], ["Pd", "1b", 0, 0, 0.5], ["Pd", "2g", 0, 0, 0.2497], ["Pd", "4i", 0, 0.5, 0.1204], ["Pd", "4i", 0, 0.5, 0.3736], ["In", "1c", 0.5, 0.5, 0], ["Bi", "1d", 0.5, 0.5, 0.5], ["Bi", "2h", 0.5, 0.5, 0.2434]], "relaxed_in": "r²SCAN", "starting_structure": "a calculated one from the Alexandria database"}, "values": {"sites": {"Pd1": {"Vzz_1e21_V_per_m2": -4.96, "asymmetry": 0.0, "isotope": "105Pd", "quadrupole_coupling_size_MHz": 79.2, "highest_NQR_line_MHz": 23.8}, "Pd2": {"Vzz_1e21_V_per_m2": -7.92, "asymmetry": 0.0, "isotope": "105Pd", "quadrupole_coupling_size_MHz": 126, "highest_NQR_line_MHz": 37.9}, "Pd3": {"Vzz_1e21_V_per_m2": -8.27, "asymmetry": 0.0, "isotope": "105Pd", "quadrupole_coupling_size_MHz": 132, "highest_NQR_line_MHz": 39.6}, "Pd4": {"Vzz_1e21_V_per_m2": -7.42, "asymmetry": 0.14, "isotope": "105Pd", "quadrupole_coupling_size_MHz": 118, "highest_NQR_line_MHz": 35.4}, "Pd5": {"Vzz_1e21_V_per_m2": -8.04, "asymmetry": 0.07, "isotope": "105Pd", "quadrupole_coupling_size_MHz": 128, "highest_NQR_line_MHz": 38.5}, "In": {"Vzz_1e21_V_per_m2": 0.07, "asymmetry": 0.0, "isotope": "115In", "quadrupole_coupling_size_MHz": 1.38, "highest_NQR_line_MHz": 0.23}, "Bi1": {"Vzz_1e21_V_per_m2": 2.74, "asymmetry": 0.0, "Vzz_axis": "along c", "isotope": "209Bi", "quadrupole_coupling_size_MHz": 28.0, "highest_NQR_line_MHz": 4.67}, "Bi2": {"Vzz_1e21_V_per_m2": 4.39, "asymmetry": 0.0, "Vzz_axis": "along c", "isotope": "209Bi", "quadrupole_coupling_size_MHz": 44.8, "highest_NQR_line_MHz": 7.47}}}, "ground_state": {"method": "r²SCAN", "program": "our DFT code", "energy_above_hull_meV_per_atom": 11, "magnetic_order": "none"}, "notes_on_the_results": {"notes": ["At Bi1, a coarser mesh of k-points changes the gradient by 17%.", "By Löwdin's projections, Bi1's p orbital along the axis of Vzz holds 0.99 electrons, and the two across it 1.01 each on average; Bi2's p orbital along the axis of Vzz holds 0.98 electrons, and the two across it 1.01 each on average. These counts move charge from anions to cations, so they compare only between sites with like neighbours, and to about 0.03 electron. In our tests an imbalance of under 0.2 electron followed the gradient poorly.", "The gradient at Pd1, Pd2, Pd3, Pd4 and Pd5 is what is left of large parts that cancel. In our repeats of gradients over 0.3 × 10²¹ V/m² that passed our other checks, our DFT code's and VASP's sizes differed by over a quarter at 3 of 36 sites of Pd and 12 of 55 of Pt.", "At Pd1, Pd2, Pd3, Pd4, Pd5 and In, a coarser mesh of k-points may change the gradient by up to a quarter, or by 0.04 × 10²¹ V/m² where it is small."]}, "run_times": {"this_property": ["Our DFT code, r²SCAN single point with electric field gradients (16 atoms, 676 k-points, 800 eV cutoff): 42 s on 16 vCPUs (AMD EPYC).", "Our DFT code, r²SCAN single point with electric field gradients (16 atoms, 324 k-points, 800 eV cutoff): 70 s on 4 vCPUs (AMD EPYC).", "Our DFT code, r²SCAN single point (16 atoms, 768 k-points): 34 s on 16 vCPUs (AMD EPYC).", "Together these used 25 vCPU-minutes."]}}